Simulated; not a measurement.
{"formula": "Zr3Mn2Ga6", "space_group": "Pmmn", "property": "Bader charges", "method": {"name": "r²SCAN, with Bader's analysis of the density", "program": "our DFT code", "known_error": "In our tests on over 100 crystals, our DFT code's and VASP's mean charges of an element differed by 0.01 e in the median, and by about 0.3 e at most, in perchlorates, where our DFT code's match a calculation with all the electrons."}, "notes": ["Sites are numbered by element in the order of the structure's list, and are given only where an element's atoms differ by 0.05 e or more.", "A range is over the atoms of one site, which the magnetic order or its distortion makes unlike.", "A Bader charge is not an oxidation state: in a salt it's usually smaller, and in an alloy it also counts how the atoms share the space.", "Our own script averages the atoms' charges, and gives any maximum of the density on a bond between two like atoms of a non-metal or metalloid to those atoms.", "Electrons between the atoms, as in an electride, count as an atom's unless the density has a maximum there.", "The remaining notes are on the crystal's structure and ground state.", "r²SCAN can give a metal moments that are too large, or that the real one lacks, and can choose the wrong order."], "caution": "The crystal's structure or ground state is in some doubt; see the notes after the results.", "values": {"mean_charges_e": {"Zr": 1.34, "Mn": 0.17, "Ga": -0.72}, "charges_of_unlike_sites_e": {"Ga1": -0.5, "Ga2": {"from": -0.84, "to": -0.75}, "Ga3": -0.72, "Ga4": -0.8}, "mean_basin_volumes_Å3": {"Zr": 15.4, "Mn": 14.1, "Ga": 18.8}}, "structure": {"origin_choice": 2, "cell": {"a": 5.476, "b": 8.778, "c": 7.775}, "sites": [["Zr", "2a", 0.25, 0.25, 0.2319], ["Zr", "4e", 0.25, 0.5299, 0.6432], ["Mn", "4c", 0, 0, 0], ["Ga", "2a", 0.25, 0.25, 0.8698], ["Ga", "2b", 0.25, 0.75, 0.9215], ["Ga", "4e", 0.25, 0.5617, 0.2691], ["Ga", "4f", 0.0083, 0.25, 0.5498]], "relaxed_in": "r²SCAN", "starting_structure": "a calculated one from the Materials Project"}, "ground_state": {"method": "r²SCAN", "program": "our DFT code", "energy_above_hull_meV_per_atom": 0, "magnetic_order": "antiferromagnetic"}, "notes_on_the_results": {"notes": ["The remaining notes are on the crystal's structure and ground state.", "A non-collinear magnetic order, of which none was calculated, is likely to be lower.", "In its magnetic order, a distortion shifts atoms by up to 0.04 Å, which is averaged out in the structure that is given."]}, "run_times": {"this_property": ["Our DFT code, r²SCAN single point with Bader charges (44 atoms, 144 k-points, spin-polarised): 7.7 min on 16 vCPUs (AMD EPYC)."]}}